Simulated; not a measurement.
{"formula": "Y2Co5Ge4", "space_group": "Fmmm", "property": "electric field gradients and quadrupole couplings", "method": {"name": "r²SCAN", "program": "dft", "known_error": "In our tests on 74 crystals, none a known magnet or with a U, 83 quadrupole couplings lay typically 10% from the measured ones, but small ones can be far off, and in four salts with nearly degenerate d orbitals Fe's Mössbauer splittings were mostly 1.6 to 3 times too large."}, "notes": ["The gradients are for atoms at rest. Vzz is the tensor's principal value of largest size. A coupling is the size of eQVzz/h, for the isotope's tabulated quadrupole moment Q (Stone, IAEA, INDC(NDS)-0833, 2021). A site's number counts its element's sites in the structure's order.", "The remaining notes are on the crystal's structure and ground state.", "r²SCAN puts the magnetic metals Cr, Fe and Co too low in energy beside many of their compounds, so one that has been made can seem unstable, most of all where that element is among its competing phases.", "r²SCAN can give a metal moments that are too large, or that the real one lacks, and can choose the wrong order."], "caution": "Some of these results are doubtful; see the notes after them.", "values": {"sites": {"Y": {"Vzz_1e21_V_per_m2": 2.24, "asymmetry": 0.13}, "Co1": {"Vzz_1e21_V_per_m2": 7.28, "asymmetry": 0.27, "Vzz_axis": "at 53° to its shortest bond (to Ge)", "isotope": "59Co", "quadrupole_coupling_size_MHz": 73.9, "highest_NQR_line_MHz": 15.7}, "Co2": {"Vzz_1e21_V_per_m2": 6.3, "asymmetry": 0.65, "isotope": "59Co", "quadrupole_coupling_size_MHz": 64.0, "highest_NQR_line_MHz": 13.1}, "Co3": {"Vzz_1e21_V_per_m2": -6.36, "asymmetry": 0.71, "Vzz_axis": "along b", "isotope": "59Co", "quadrupole_coupling_size_MHz": 64.6, "highest_NQR_line_MHz": 13.1}, "Ge": {"Vzz_1e21_V_per_m2": 12.2, "asymmetry": 0.7, "isotope": "73Ge", "quadrupole_coupling_size_MHz": 57.7, "highest_NQR_line_MHz": 9.23}}}, "structure": {"cell": {"a": 5.469, "b": 9.454, "c": 13.368}, "sites": [["Y", "8i", 0, 0, 0.3654], ["Co", "4a", 0, 0, 0], ["Co", "8e", 0.25, 0.25, 0], ["Co", "8f", 0.25, 0.25, 0.25], ["Ge", "16m", 0, 0.1472, 0.1349]], "relaxed_in": "r²SCAN", "starting_structure": "a calculated one from the Alexandria database"}, "ground_state": {"method": "r²SCAN", "program": "dft", "energy_above_hull_meV_per_atom": 139, "magnetic_order": "antiferromagnetic", "kind_of_order_is_decided_in_this_method": false}, "notes_on_the_results": {"notes": ["By Löwdin's projections, Co1's d orbitals hold 7.93 electrons, and dxy + dx²−y² − (dxz + dyz)/2 − dz² is +0.29, with z along the axis of Vzz; Co2's d orbitals hold 7.84 electrons, and dxy + dx²−y² − (dxz + dyz)/2 − dz² is +0.13, with z along the axis of Vzz; Co3's d orbitals hold 7.97 electrons, and dxy + dx²−y² − (dxz + dyz)/2 − dz² is −0.23, with z along the axis of Vzz. These counts move charge from anions to cations, so they compare only between sites with like neighbours, and to about 0.03 electron. A positive imbalance makes Vzz more positive, but uneven p orbitals, which aren't counted, often outweigh it.", "At Y and Ge, a coarser mesh of k-points may change the gradient by up to a quarter, or by 0.04 × 10²¹ V/m² where it is small.", "The gradients are those of the magnetic state, whose order, uneven filling of the orbitals or slight distortion can give a site a gradient or an asymmetry that the structure's symmetry forbids. Where it makes a site's atoms differ, the largest is given. Vzz runs from −6.29 to +6.30 at Co2. An NQR line leaves out the hyperfine field of that order, which would split it.", "The remaining notes are on the crystal's structure and ground state.", "The magnetic order is undecided, since the lowest states are too close to rank with confidence."]}, "run_times": {"this_property": ["r²SCAN single point with electric field gradients, with its SCF unconverged, 4 runs (22 atoms, spin-polarised): from 8.5 min (270 k-points) to 41 min (576 k-points) on 16 vCPUs (Intel Xeon), summing to 84 min.", "r²SCAN single point with electric field gradients, 2 runs (22 atoms, spin-polarised): 8.9 min (270 k-points) and 12 min (576 k-points) on 32 vCPUs.", "r²SCAN single point, with its SCF unconverged (22 atoms, 300 k-points, spin-polarised): 7.9 min on 16 vCPUs (Intel Xeon).", "r²SCAN single point (22 atoms, 300 k-points, spin-polarised): 9.6 min on 32 vCPUs (Intel Xeon).", "Together these used 41 vCPU-hours."]}}